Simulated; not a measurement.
{"formula": "Co3Al2Si", "space_group": "P4/mmm", "property": "a calculation that gave no result", "of": {"calculation": "small strains"}, "method": {"name": "small strains, for the crystal as relaxed in r²SCAN", "program": "The DFT code for the ground state"}, "notes": ["The remaining notes are on the crystal's structure and ground state.", "r²SCAN puts the magnetic metals Cr, Fe and Co too low in energy beside many of their compounds, so one that has been made can seem unstable, most of all where that element is among its competing phases.", "r²SCAN can give a metal moments that are too large, or that the real one lacks, and can choose the wrong order."], "structure": {"cell": {"a": 2.793, "c": 8.479}, "sites": [["Co", "1a", 0, 0, 0], ["Co", "2g", 0, 0, 0.3467], ["Al", "2h", 0.5, 0.5, 0.1679], ["Si", "1d", 0.5, 0.5, 0.5]], "relaxed_in": "r²SCAN", "starting_structure": "a calculated one from the Alexandria database"}, "ground_state": {"method": "r²SCAN", "program": "dft", "energy_above_hull_meV_per_atom": 10, "magnetic_order": "ferromagnetic"}, "notes_on_the_results": {"notes": ["A strained cell's electrons did not reach self-consistency."]}, "run_times": {"this_calculation": ["r²SCAN relaxation in a fixed cell for the elastic constants, 2 runs (6 atoms, 4,608 k-points, spin-polarised, 4 steps): 5.3 to 6.0 min each on 16 vCPUs (AMD EPYC).", "r²SCAN relaxation in a fixed cell for the elastic constants, with its SCF unconverged, 4 runs (6 atoms, 4,608 k-points, spin-polarised): 3.9 to 8.8 min each on 16 vCPUs (AMD EPYC), summing to 27 min.", "Together these used 10 vCPU-hours."]}}